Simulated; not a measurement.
{"formula": "K3AcSb2O6", "space_group": "P-3m1", "property": "relaxed structure and formation energy", "method": {"name": "r²SCAN", "program": "dft", "known_error": "On oxides and halides in our tests, it missed measured formation enthalpies by 0.07 eV per atom and volumes by 1% on average."}, "notes": ["A learned potential took the relaxation's first steps, and DFT finished it. No distortion of lower symmetry was looked for, except any that an order of spins or orbitals brings, so the crystal may be unstable against one.", "The values with spin–orbit coupling rest on a further run, with no atom moved. All the others leave it out.", "The hull is built from a list of measured and predicted phases of these elements, in the same method. Most of those were relaxed by a learned potential and then loosely by DFT, which in a few left the potential's cell as it was.", "A label such as K1 counts that element's sites, in the structure's order.", "The formation energy is relative to bcc K, fcc Ac, rhombohedral Sb and O₂ molecules.", "Our list of phases has no other structure of this formula, so none was compared.", "Actinium has no stable isotope, so this crystal is radioactive.", "The gap in r²SCAN is typically 20 to 30% too narrow, by our tests."], "structure": {"cell": {"a": 6.312, "c": 7.227}, "sites": [["K", "1a", 0, 0, 0], ["K", "2d", "1/3", "2/3", 0.3602], ["Ac", "1b", 0, 0, 0.5], ["Sb", "2d", "1/3", "2/3", 0.8383], ["O", "6i", 0.1797, 0.8203, 0.7053]], "relaxed_in": "r²SCAN", "before_relaxation": {"source": "a calculated one from the Alexandria database", "space_group": "P-3m1", "cell": {"a": 6.39, "c": 7.339}, "sites": [["K", "1a", 0, 0, 0], ["K", "2d", "1/3", "2/3", 0.3569], ["Ac", "1b", 0, 0, 0.5], ["Sb", "2d", "1/3", "2/3", 0.833], ["O", "6i", 0.1785, 0.8215, 0.7025]]}}, "values": {"formation_energy_eV_per_atom": -2.125, "energy_above_hull_meV_per_atom": 0, "cohesive_energy_eV_per_atom": 4.48, "band_gap_eV": 3.44, "gap_is_direct": false, "least_direct_gap_eV": 3.73, "density_g_per_cm3": 4.55, "volume_Å3_per_atom": 20.78, "magnetic_order": "none", "formation_energy_with_spin_orbit_eV_per_atom": -2.12, "band_gap_with_spin_orbit_eV": 3.43, "least_direct_gap_with_spin_orbit_eV": 3.65, "dimensions_of_bonding": 3, "is_polar": false, "nearest_neighbours_Å": {"Sb–O": 1.94, "Ac–O": 2.46, "K–O": 2.9}, "neighbours": {"K1": "6 O at 2.90 Å", "K2": "9 O (3 at 3.01 and 6 at 3.19 Å)", "Ac": "6 O at 2.46 Å [AcO₆ octahedron]", "Sb": "3 O at 1.94 Å [SbO₃ trigonal pyramid]", "O": "1 Sb at 1.94 Å, 1 Ac at 2.46 Å and 4 K (1 at 2.90, 1 at 3.01 and 2 at 3.19 Å)"}, "shortest_distances_of_other_pairs_Å": {"K–Sb": 3.46, "K–Ac": 3.61}, "lowest_mixture_of_other_formulas": [{"formula": "K4Sb2O5", "space_group": "Pnma", "share_of_atoms": 0.672, "formation_energy_eV_per_atom": -1.679, "structure_is_from": "the Materials Project"}, {"formula": "Ac3SbO7", "space_group": "Cmcm", "share_of_atoms": 0.306, "formation_energy_eV_per_atom": -3.108, "structure_is_by_analogy": true}, {"formula": "KSb2", "space_group": "C2/m", "share_of_atoms": 0.017, "formation_energy_eV_per_atom": -0.403, "structure_is_from": "the Materials Project"}, {"formula": "Sb", "share_of_atoms": 0.006}], "energy_above_that_mixture_meV_per_atom": -40}, "notes_on_the_results": {"notes": ["Through its 6 O, Ac shares corners with 6 Sb. Through its 3 O, Sb shares corners with 3 Ac. That count leaves out K.", "The relaxed crystal is itself among the listed phases, one from Alexandria.", "No moments survive from a start with parallel spins.", "The band gap is indirect, from L to K. The least direct gap lies at a point near k = (0.36, 0.28, 0). Here k is in the reciprocal axes of the conventional cell."]}, "run_times": {"relaxation_and_ground_state": ["The learned potential PET-MAD, first guess at the structure, which DFT may not use (12 atoms): 12 s on 4 vCPUs (Intel Xeon).", "r²SCAN single point, 3 runs (12 atoms): from 11 s (144 k-points) to 25 s (4×4×4 k-mesh, spin-polarised) on 4 vCPUs, summing to 47 s.", "r²SCAN relaxation (12 atoms, 4×4×4 k-mesh, 7 steps): 55 s on 4 vCPUs (AMD EPYC).", "r²SCAN single point with band energies, 2 runs (12 atoms, 4×4×4 k-mesh): 13 s (bands at 15 k-points) and 21 s (bands at 39 k-points) on 4 vCPUs (Intel Xeon).", "r²SCAN+SOC single point with band energies (12 atoms, 36 k-points, bands at 11 k-points): 18 s on 16 vCPUs (AMD EPYC).", "Together these used 15 vCPU-minutes."]}}